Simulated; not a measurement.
{"formula": "TiSi", "space_group": "Pnma", "property": "relaxed structure and ground state", "method": {"name": "r²SCAN+D3", "program": "dft", "in_general": "The crystal is relaxed with density functional theory in a plane-wave PAW code, using r²SCAN+D3, with spin. That is r²SCAN, a meta-GGA functional, with the D3(BJ) correction for dispersion forces. DFT starts from a learned potential's guess (PET-MAD or PET-OMat) where that lies near the starting structure, and from the starting structure too where the guess goes far. A few collinear magnetic orders are tried wherever a moment survives, and the relaxation keeps the starting symmetry unless such an order lowers it. All this is at 0 K, for perfectly ordered crystals, without zero-point energy, spin–orbit coupling or a Hubbard U. D3 adds an attraction between pairs of atoms, whose strength goes by their elements and their numbers of neighbours. It is used with Becke–Johnson damping and without its three-body term. D4 has one, but its pair terms differ too, since they depend on charges and have other fitted numbers. In the binding between layers, chains or molecules, that difference outweighed the triples in about half of 38 crystals that we compared. For some elements the pairs' strength can change abruptly with the number of neighbours, which put steps of up to 75 meV per atom in the energies of their measured crystals as we scaled the cells. Such steps turned up with Cr, Mn, Fe, Co, Ni, Ge, Mo, Tc, Ru, Pd, In, Sn, W, Re, Tl and Pb, though seldom with some of them."}, "structure": {"cell": {"a": 6.457, "b": 3.612, "c": 4.962}, "sites": [["Ti", "4c", 0.1756, 0.25, 0.1283], ["Si", "4c", 0.044, 0.25, 0.6448]], "relaxed_in": "r²SCAN+D3", "starting_structure": "a calculated one from the Materials Project", "before_relaxation": {"space_group": "Pnma", "cell": {"a": 6.512, "b": 3.632, "c": 4.993}, "sites": [["Ti", "4c", 0.1757, 0.25, 0.1282], ["Si", "4c", 0.0439, 0.25, 0.6446]]}}, "values": {"volume_Å3_per_atom": 14.46, "density_g_per_cm3": 4.36, "formation_energy_eV_per_atom": -0.841, "band_gap_eV": 0.0, "magnetic_order": "none"}, "notes_on_the_results": {"notes": ["Relaxed TiSi: space group Pnma, 8 atoms in the primitive cell, 14.46 Å³ per atom, 4.36 g/cm³", "Neighbours: Ti has 7 Si at 2.55 to 2.74 Å and 8 Ti (2 at 3.17, 4 at 3.22 and 2 at 3.45 Å). Si has 2 Si at 2.38 Å and 7 Ti at 2.55 to 2.74 Å.", "Formation energy: −0.841 eV per atom, from ω-Ti (space group P6/mmm; r²SCAN+D3 puts this form 22 meV per atom lower than hcp Ti) and Si (space group Fd-3m).", "Magnetism: no moments. No lower state came from starting with parallel spins.", "Band gap (r²SCAN+D3): none, as the valence and conduction bands overlap, by at least 0.44 eV. The density of states at the Fermi level, averaged over about 0.1 eV, is 0.24 per eV per atom."]}, "run_times": {"this_calculation": ["r²SCAN+D3 single point, 5 runs (8 atoms): from 8 s (280 k-points, light settings) to 15 s (768 k-points) on 4 vCPUs (Intel Xeon), summing to 58 s.", "r²SCAN+D3 relaxation, 2 runs (8 atoms): 8 s (320 k-points, 6 steps) and 12 s (768 k-points, 4 steps) on 16 vCPUs (AMD EPYC).", "r²SCAN+D3 single point with band energies, 2 runs (8 atoms, 400 k-points): 10 s (bands at 338 k-points) and 34 s (bands at 1,040 k-points) on 16 vCPUs (Intel Xeon).", "r²SCAN+D3 single point with band energies, 2 runs (8 atoms, 400 k-points): 11 s (bands at 20 k-points) and 12 s (bands at 40 k-points) on 4 vCPUs (Intel Xeon).", "s-dftd3, D3 dispersion energies at several volumes (8 atoms): 1 s on 4 vCPUs (AMD EPYC).", "Together these used 23 vCPU-minutes."]}}